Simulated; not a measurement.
{"material": "amorphous Sn₆₂Ga₂₆W₁₂ oxide", "nominal_atomic_percent": {"Ga": 8.7, "O": 66.56, "Sn": 20.74, "W": 4.01}, "how_its_cells_were_made": "The learned potential PET-MAD-S 1.6 cooled 6 melts of about 100 atoms (starting temperature 3300 to 3500 K) at 72 to 78 K/ps, with its pressure corrected to DFT's, to 45% of their starting temperature, and then to 300 K in a few ps. VASP, in r²SCAN+rVV10 without spin, then relaxed each glass's atoms and volume at 0 K. Springs kept the hot anions from pairing. So fast a quench leaves more disorder than a real glass has, and the composition may really crystallise or unmix.", "cell": "Number 1 of 6. One cell's values scatter about the glass's.", "atoms_in_the_cell": {"Ga": 8, "O": 66, "Sn": 21, "W": 4}, "structure": {"method": "A learned potential's quench, last relaxed in r²SCAN+rVV10 by our DFT code.", "cubic_cell_side_angstrom": 10.846, "positions_angstrom": {"Ga": [[10.15, 2.14, 3.7], [0.76, 5.5, 3.52], [5.12, 0.43, 4.83], [8.44, 4.44, 1.67], [3.18, 8.86, 1.12], [2.01, 8.79, 8.9], [2.48, 0.81, 2.52], [10.64, 3.89, 6.28]], "O": [[3.83, 10.53, 0.44], [5.51, 1.9, 0.86], [3.01, 4.8, 10.74], [1.84, 6.57, 4.53], [0.8, 1.66, 2.72], [5.1, 6.65, 10.15], [5.4, 7.11, 6.24], [2.78, 2.51, 9.0], [2.72, 3.15, 6.49], [8.86, 4.56, 8.54], [8.13, 1.7, 8.56], [6.15, 3.06, 6.85], [0.57, 8.52, 7.81], [6.59, 10.49, 10.68], [6.27, 10.0, 3.85], [8.85, 3.13, 6.27], [5.57, 2.25, 4.43], [7.08, 0.96, 2.41], [5.61, 3.51, 9.55], [0.38, 3.87, 10.31], [2.05, 9.85, 2.33], [4.79, 3.92, 2.13], [6.84, 5.11, 0.63], [0.48, 2.51, 5.18], [3.13, 10.26, 8.54], [9.39, 5.65, 0.42], [7.36, 3.56, 2.93], [9.12, 10.18, 9.87], [10.18, 7.47, 5.89], [7.53, 5.53, 5.4], [5.53, 8.7, 8.5], [7.89, 7.62, 10.42], [4.6, 9.53, 5.63], [2.33, 0.76, 4.45], [5.11, 8.65, 1.32], [9.13, 10.49, 6.94], [2.97, 7.55, 7.64], [1.06, 0.39, 6.93], [10.61, 8.55, 0.69], [2.31, 7.38, 2.03], [8.28, 6.08, 2.72], [2.46, 1.88, 0.9], [3.75, 4.88, 8.07], [7.71, 8.18, 4.79], [1.07, 6.17, 9.44], [10.67, 1.46, 10.66], [0.24, 2.98, 7.91], [0.97, 5.2, 6.99], [9.64, 0.08, 1.75], [4.34, 0.71, 2.95], [10.29, 4.89, 4.66], [6.66, 5.88, 8.23], [2.69, 7.99, 10.42], [6.43, 0.26, 6.35], [1.25, 4.83, 1.91], [8.8, 1.12, 4.48], [1.24, 10.29, 10.17], [9.85, 3.34, 2.29], [8.24, 2.96, 10.82], [10.54, 7.11, 3.01], [5.15, 7.39, 3.57], [7.9, 8.89, 2.02], [3.94, 1.07, 6.44], [5.14, 1.11, 8.84], [1.58, 8.95, 5.38], [10.23, 9.66, 4.11]], "Sn": [[2.79, 0.8, 10.03], [7.47, 4.48, 6.98], [6.7, 1.76, 10.06], [4.43, 2.91, 7.82], [4.86, 10.38, 7.54], [8.38, 10.3, 3.32], [1.72, 4.37, 8.75], [9.71, 2.79, 9.39], [6.11, 8.5, 10.42], [7.88, 5.68, 9.87], [9.07, 7.43, 1.41], [0.71, 2.94, 1.16], [5.59, 10.65, 1.61], [1.36, 7.08, 6.45], [4.72, 6.68, 8.11], [8.96, 6.55, 4.57], [1.76, 6.3, 0.42], [4.94, 4.69, 0.21], [1.15, 8.46, 3.49], [10.62, 9.55, 6.19], [8.12, 1.25, 6.53]], "W": [[5.85, 8.21, 4.88], [1.98, 1.56, 5.97], [10.34, 10.37, 0.17], [5.93, 2.59, 2.71]]}}, "density": {"method": "The volume that VASP's r²SCAN+rVV10 gave after the learned potential's quench.", "known_error": "It was 4% from the measured density (root mean square) in 45 oxide glasses and dense films.", "g_per_cm3": 6.3}, "thermal_conductivity": {"method": "Calculated by the harmonic theory of Allen and Feldman, in r²SCAN+rVV10 without spin, by our plane-wave PAW DFT code. That relaxed the cell's atoms again at its volume, to 0.003 eV/Å, and found its force constants by perturbation theory, at 500 eV and Γ. They were interpolated to 4×4×4 wavevectors, with the long-ranged forces of the Born charges. A mode's diffusivity sums its couplings to the others by the heat flux, and we gave that sum's delta function a Gaussian's standard deviation of 1.1 meV, which is four spacings of the lower half of the modes. The modes have Bose–Einstein statistics, and the structure is frozen at every temperature. Anharmonicity, the long free paths of sound waves, any electrons' heat and a film's interfaces are left out.", "known_error": "It usually reads low, and it failed its check on films. For about 55 bulk oxide glasses at room temperature, it gave a median 0.8 of the measured value, and 0.65 to 1.1 for eight in ten. About a quarter of those were measured as diffusivities, which we multiplied by our own heat capacities. For 19 oxide and nitride films the median was 0.8 too, but that range was 0.5 to 1.6, and it predicted the changes between one laboratory's films no better than assuming none. In–Zn and In–Ga–Zn oxides read 0.45 to 0.75, and no oxide of Hf or Zr could be checked. Other temperatures are nearly unchecked, and the cold values can be much lower still, as Si₃N₄'s was at 100 K.", "at_300_k_w_per_m_k": 0.728, "along_x_y_and_z_at_300_k_w_per_m_k": [0.697, 0.748, 0.739], "by_temperature_w_per_m_k": {"100 K": 0.382, "150 K": 0.516, "200 K": 0.612, "250 K": 0.68, "300 K": 0.728, "400 K": 0.789, "500 K": 0.822, "600 K": 0.843}}, "dielectric_response": {"method": "Perturbation theory in r²SCAN+rVV10 by our DFT code, on a shifted 2×2×2 mesh, with the ions' part from the harmonic modes at Γ. One soft mode can dominate that part in a cell.", "known_error": "These weren't themselves checked against measurements. In 356 oxide cells both constants were a median 2% above those of a method in VASP, whose static constant erred by about 25% against measured oxides. That one was 1.6 to 1.8 times too high for five of nine films with much La or Zr, and only 0.4 to 0.6 of the four highest measured constants, those of Nb₂O₅, SrTa₂O₆, LaLuO₃ and a bismuth borate.", "electronic_dielectric_constant": 4.04, "static_dielectric_constant": 14.3, "mean_born_charges_e": {"Ga": 3.19, "O": -2.01, "Sn": 4.13, "W": 5.09}}, "run_times": ["r²SCAN+rVV10 relaxation, perturbation theory with a field and Allen–Feldman sums in our DFT code (99 atoms): 570 s on 16 vCPUs (AMD EPYC)."]}